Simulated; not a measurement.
{"formula": "Zr2Al", "space_group": "P6_3/mmc", "property": "dilute substitutional solute", "of": {"solute": "Mn"}, "method": {"name": "r²SCAN supercell, relaxed in a fixed cell and corrected for its strain", "program": "dft", "known_error": "In pure non-magnetic metals, plain r²SCAN missed 22 measured heats of solution by 0.13 eV on average and up to 0.5, 32 changes of volume by 0.6 Å³ and up to 3.8, with transition metals' the worst, and 18 bindings with a vacancy by 0.07 eV and up to 0.2, and all three heats at saturation were 0.3 to 0.7 eV too high; no compound was checked."}, "notes": ["One atom of Mn took the place of one of Al or Zr in a supercell of 48 atoms that repeats every 9.8 Å, and the atoms were relaxed in the fixed cell. Each of three unlike sites was calculated.", "An element's sites are numbered in the order in which the structure lists them."], "caution": "The crystal's structure or ground state is in some doubt; see the notes after the results.", "values": {"replaces": "Al", "heat_of_solution_from_its_element_eV": 0.29, "chemical_potential_of_the_replaced_atom_for_that_heat_from_its_element_eV": -1.16, "heat_of_solution_at_saturation_eV": 0.53, "change_of_volume_Å3_per_solute_atom": 0.8, "solute_moment_μB": 3.8}, "structure": {"cell": {"a": 4.899, "c": 5.937}, "sites": [["Zr", "2a", 0, 0, 0], ["Zr", "2c", "1/3", "2/3", 0.25], ["Al", "2d", "1/3", "2/3", 0.75]], "relaxed_in": "r²SCAN", "starting_structure": "a calculated one from the Materials Project"}, "ground_state": {"method": "r²SCAN", "program": "dft", "energy_above_hull_meV_per_atom": 11, "magnetic_order": "none"}, "notes_on_the_results": {"notes": ["Its heat of solution on Al is 0.29 eV, counted from antiferromagnetic δ-Mn (space group Im-3m, lower in r²SCAN than its usual form). That is for the growth of the host that favours the solute most, with a chemical potential, counted from the element at 0 K, of −1.16 eV for Al, in equilibrium with solid Zr₄Al₃ from the Materials Project and solid Zr₃Al from the Materials Project. The heat would be 0.52 eV on Zr1 and 0.74 eV on Zr2, in the growth that favours each. At saturation the heat on Al is 0.53 eV, with chemical potentials, counted from the elements at 0 K, of −0.24 eV for Mn and −1.16 eV for Al, in equilibrium with solid Zr₄Al₃ from the Materials Project, solid Zr₃Al from the Materials Project and solid ZrMn₂ from the Materials Project. The higher the heat at saturation, the less dissolves.", "With the Mn on Al, relaxing moves the nearest atoms: 11 Zr by 0.01 Å outwards on average. The Mn stays on the site, and as nearest neighbours has 11 Zr at 2.78 to 3.24 Å. By the cell's stress and the host's bulk modulus, each atom of Mn would swell the crystal by 0.8 Å³, or 4% of a mean atom's volume. The Mn has a moment of 3.84 μB. A real solute's may fluctuate or be screened, which this calculation can't show, and its size and heat depend on it. The cell has a net moment of 1.74 μB, along the solute's. The host's largest moments, up to 0.12 μB, are on 3 Zr at 2.8 Å from the solute's site.", "On Zr1 the Mn would change the volume by −5.7 Å³, has a moment of 4.20 μB, and has 8 Zr at 2.98 to 3.14 Å and 6 Al at 3.22 Å. On Zr2 it would change the volume by −6.9 Å³, has a moment of 3.74 μB, and has 5 Al at 2.74 to 2.93 Å and 6 Zr at 3.13 Å.", "No site between the atoms was calculated. Each cell was relaxed again after the Mn had been pushed 0.3 Å off its place, so that no symmetry could hold it. That gained no more than 0.02 eV. A lower form may still have been missed. Zero-point motion and the entropy of vibrations are left out.", "The remaining notes are on the crystal's structure and ground state.", "Learned potentials relaxed some other structures of this formula and put them higher, and DFT didn't calculate them, so one may still be lower."]}, "run_times": {"this_property": ["Choice of a supercell: 2 s on 16 vCPUs (Intel Xeon).", "r²SCAN single point, 3 runs (6 atoms, 1,440 k-points): 17 to 18 s each on 4 vCPUs, summing to 52 s.", "r²SCAN single point, 6 runs (48 atoms, spin-polarised): from 27 s (3×3×3 k-mesh) to 3.6 min (180 k-points) on 16 vCPUs (Intel Xeon), summing to 10 min.", "r²SCAN relaxation in a fixed cell, 12 runs (48 atoms, 3×3×3 k-mesh): from 26 s (6 steps) to 7.6 min (spin-polarised, 6 steps) on 16 vCPUs, summing to 20 min.", "Together these used 8.2 vCPU-hours.", "Its runs, timed or not, include those on the perfect crystal, but not any shared ones behind its elements' energies and its competing phases."]}}